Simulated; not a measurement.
{"material": "amorphous Ta₀.₉Zr₀.₁O₂.₄₅ on GaP", "family": "amorphous insulators on silicon, germanium and other cubic channels", "design": {"channel": "GaP", "host": "Ta", "guest": "Zr", "share": 0.1, "nitrogen": 0}, "what": "one cell of amorphous Ta₀.₉Zr₀.₁O₂.₄₅", "formula": "Ta26Zr3O71", "method": "Quenched from the melt with the learned potential PET-MAD, which also gave the vibrations, and relaxed with its cell in r²SCAN (our DFT code). The gap with vibrations is from one snapshot, so its difference from the gap at rest is noisy. A gap is at Γ. It passes over one filled level for every 20 anions, and up to as many empty ones that are spread over fewer than ten atoms. The optical permittivity is from r²SCAN in VASP.", "check_against_measurements": {"summary": "This method failed its check, against internal photoemission from one group on 12 channels and photoemission from seven groups on silicon. Between channels, a change in the insulator's conduction edge over the channel's valence edge was 0.68 eV off (root mean square), where 0.5 was allowed and predicting no change gives 0.70. A change of insulator was 0.69 eV off for electrons, against 0.64, and 0.87 for holes, against 0.92. Without silica, both were about twice as far off as predicting no change. Against internal photoemission, the conduction edges of insulators other than silica lay 0.5 eV too low on silicon, on average, and 0.5 eV too high on germanium. Barriers for holes were 0.7 eV too high on average, and Al₂O₃'s and HfO₂'s on silicon 0.9 to 2.3 eV too high. Nine of the alloy channels weren't compared, SiGe among them. The channel's gap, which the barrier for electrons subtracts, is unchecked, as are the density, the permittivity and the bonds.", "properties": {}}, "caveats": ["By our own rule, a cell is partly crystallised if its cations' strongest Bragg peak is over half a perfect crystal's. Glassy ones have 0.15 to 0.4 of it, and some lie between.", "The hybrid's gaps of these glasses can miss those of real films by about 2 eV either way. Silica's is 9.9 eV against a measured 8.9 (Afanas'ev and Stesmans, 2000)."], "quench_ps": 13.8, "partly_crystallised": false, "density_g_cm3": 6.525, "optical_permittivity_zz": 3.761, "gap_ev": {"r2scan": 4.116, "hse06": 5.19, "dielectric_dependent_pbe0": 6.107, "dielectric_dependent_pbe0_with_vibrations": 5.822}, "cations": {"Ta": {"anions_around": 5.462, "median_bond_angstrom": 1.947}, "Zr": {"anions_around": 7.0, "median_bond_angstrom": 2.123}}, "largest_force_left_ev_angstrom": 0.021, "structure_from_learned_potential": {"lattice_angstrom": [[11.657, 0.0, 0.0], [0.0, 11.657, 0.0], [0.0, 0.0, 11.657]], "sites_fractional": [["O", 0.0665, 0.1922, 0.639], ["Ta", 0.8464, 0.7418, 0.243], ["Ta", 0.6191, 0.8827, 0.8527], ["Ta", 0.9894, 0.1113, 0.7514], ["O", 0.7533, 0.9491, 0.9462], ["O", 0.5171, 0.0132, 0.8026], ["O", 0.8483, 0.0931, 0.669], ["Ta", 0.7427, 0.0081, 0.5628], ["Ta", 0.93, 0.8207, 0.6771], ["O", 0.9593, 0.2581, 0.8355], ["O", 0.3921, 0.9923, 0.5889], ["O", 0.4554, 0.6149, 0.9057], ["Ta", 0.1349, 0.7024, 0.0793], ["Ta", 0.4939, 0.5354, 0.259], ["O", 0.636, 0.907, 0.4775], ["O", 0.7071, 0.5468, 0.0886], ["O", 0.3158, 0.3918, 0.5689], ["O", 0.0286, 0.5953, 0.0473], ["Ta", 0.3215, 0.4814, 0.7073], ["O", 0.4887, 0.7985, 0.797], ["Ta", 0.8147, 0.6439, 0.8279], ["Ta", 0.9485, 0.4392, 0.4959], ["O", 0.0849, 0.3527, 0.4713], ["O", 0.3582, 0.6548, 0.2599], ["O", 0.1335, 0.694, 0.243], ["O", 0.7901, 0.2516, 0.2181], ["O", 0.716, 0.82, 0.281], ["O", 0.9576, 0.8051, 0.3355], ["O", 0.8583, 0.8882, 0.5513], ["Ta", 0.6068, 0.5555, 0.9671], ["O", 0.1538, 0.0941, 0.8168], ["O", 0.8388, 0.5892, 0.2719], ["Zr", 0.7781, 0.4311, 0.223], ["O", 0.4341, 0.7866, 0.4562], ["O", 0.2827, 0.7741, 0.6724], ["O", 0.0205, 0.9487, 0.7166], ["O", 0.1254, 0.2681, 0.0822], ["Ta", 0.5452, 0.0317, 0.1198], ["O", 0.7039, 0.9121, 0.7181], ["O", 0.3612, 0.339, 0.0489], ["O", 0.0749, 0.8437, 0.0173], ["O", 0.1523, 0.3961, 0.704], ["Ta", 0.8287, 0.1087, 0.2611], ["O", 0.937, 0.5378, 0.8454], ["O", 0.8692, 0.7702, 0.0868], ["O", 0.682, 0.0553, 0.205], ["Ta", 0.3237, 0.8567, 0.5444], ["O", 0.8395, 0.3944, 0.3924], ["O", 0.3497, 0.1652, 0.9324], ["Ta", 0.3465, 0.7266, 0.821], ["O", 0.9158, 0.4047, 0.1095], ["O", 0.9964, 0.1657, 0.2964], ["O", 0.9737, 0.5882, 0.4628], ["O", 0.7048, 0.5227, 0.8403], ["O", 0.1921, 0.8652, 0.4569], ["O", 0.544, 0.9203, 0.0064], ["O", 0.6079, 0.1057, 0.5923], ["O", 0.4143, 0.6022, 0.6836], ["O", 0.2182, 0.5231, 0.1186], ["Ta", 0.0165, 0.4026, 0.7975], ["O", 0.2541, 0.2233, 0.2476], ["O", 0.3743, 0.3989, 0.8345], ["O", 0.2447, 0.583, 0.8178], ["O", 0.8934, 0.0029, 0.1443], ["O", 0.2727, 0.6929, 0.9931], ["Ta", 0.2801, 0.1922, 0.0848], ["Ta", 0.5664, 0.8231, 0.359], ["Ta", 0.8928, 0.9152, 0.0069], ["O", 0.5241, 0.2398, 0.7715], ["O", 0.2068, 0.182, 0.4526], ["Ta", 0.2437, 0.5547, 0.2947], ["O", 0.7956, 0.0784, 0.4201], ["O", 0.4729, 0.546, 0.0999], ["Ta", 0.212, 0.263, 0.5911], ["O", 0.3672, 0.4478, 0.319], ["Ta", 0.1569, 0.9766, 0.9206], ["O", 0.4055, 0.1039, 0.1518], ["O", 0.3245, 0.1835, 0.6676], ["Ta", 0.1227, 0.2556, 0.3291], ["O", 0.5729, 0.658, 0.3304], ["O", 0.1167, 0.4236, 0.9291], ["Ta", 0.0696, 0.4209, 0.0902], ["O", 0.2016, 0.6055, 0.44], ["O", 0.045, 0.7423, 0.6083], ["O", 0.2679, 0.8717, 0.8683], ["O", 0.6111, 0.4266, 0.2671], ["O", 0.5045, 0.9159, 0.2485], ["O", 0.9235, 0.4177, 0.6527], ["Zr", 0.3322, 0.5072, 0.9805], ["O", 0.1101, 0.415, 0.2641], ["O", 0.8198, 0.6804, 0.6773], ["O", 0.6797, 0.7252, 0.9056], ["Ta", 0.4812, 0.2636, 0.9254], ["Zr", 0.0794, 0.73, 0.4351], ["Ta", 0.4775, 0.1066, 0.6847], ["O", 0.5719, 0.1623, 0.0131], ["O", 0.2015, 0.0452, 0.0546], ["O", 0.9837, 0.0195, 0.9169], ["O", 0.903, 0.7917, 0.85], ["O", 0.5659, 0.4002, 0.9605]]}, "structure_after_r2scan": {"lattice_angstrom": [[11.933, 0.127, -0.405], [0.127, 11.705, 0.272], [-0.405, 0.272, 11.162]], "sites_fractional": [["O", 0.0366, 0.1843, 0.6377], ["Ta", 0.8485, 0.7412, 0.2583], ["Ta", 0.6155, 0.884, 0.8528], ["Ta", 0.9736, 0.1127, 0.7652], ["O", 0.7568, 0.9477, 0.9435], ["O", 0.5126, 0.02, 0.7814], ["O", 0.8318, 0.0929, 0.6875], ["Ta", 0.7303, 0.0153, 0.5654], ["Ta", 0.9395, 0.8222, 0.6851], ["O", 0.9596, 0.2596, 0.8505], ["O", 0.3947, 0.0138, 0.538], ["O", 0.4446, 0.6164, 0.8886], ["Ta", 0.1497, 0.6969, 0.0974], ["Ta", 0.5004, 0.5363, 0.259], ["O", 0.6368, 0.9176, 0.4686], ["O", 0.7064, 0.5338, 0.0692], ["O", 0.2885, 0.359, 0.5618], ["O", 0.0383, 0.6063, 0.0514], ["Ta", 0.3088, 0.4917, 0.6595], ["O", 0.478, 0.8093, 0.8072], ["Ta", 0.8121, 0.6446, 0.8297], ["Ta", 0.9546, 0.427, 0.5021], ["O", 0.0733, 0.3289, 0.464], ["O", 0.3578, 0.6455, 0.2708], ["O", 0.1415, 0.6707, 0.2693], ["O", 0.7918, 0.2555, 0.2027], ["O", 0.7225, 0.825, 0.2854], ["O", 0.9659, 0.7907, 0.3583], ["O", 0.856, 0.8987, 0.5626], ["Ta", 0.5972, 0.5505, 0.9431], ["O", 0.142, 0.1069, 0.8338], ["O", 0.825, 0.5905, 0.2797], ["Zr", 0.779, 0.4315, 0.2176], ["O", 0.4479, 0.79, 0.45], ["O", 0.3018, 0.7957, 0.6583], ["O", 0.0191, 0.9505, 0.7385], ["O", 0.1297, 0.2725, 0.114], ["Ta", 0.5531, 0.0483, 0.109], ["O", 0.6877, 0.9173, 0.7105], ["O", 0.3534, 0.3446, 0.0494], ["O", 0.0871, 0.844, 0.0394], ["O", 0.127, 0.3855, 0.697], ["Ta", 0.8356, 0.113, 0.262], ["O", 0.9252, 0.5299, 0.8593], ["O", 0.8761, 0.763, 0.0965], ["O", 0.6875, 0.0614, 0.1969], ["Ta", 0.3367, 0.8701, 0.5169], ["O", 0.8425, 0.3907, 0.3946], ["O", 0.3401, 0.1704, 0.9362], ["Ta", 0.3361, 0.7472, 0.8251], ["O", 0.9366, 0.4201, 0.134], ["O", 0.9964, 0.1603, 0.2863], ["O", 0.0007, 0.5706, 0.4663], ["O", 0.6925, 0.5362, 0.8163], ["O", 0.2037, 0.8529, 0.4274], ["O", 0.5513, 0.9317, 0.9996], ["O", 0.6046, 0.1192, 0.5775], ["O", 0.4395, 0.5396, 0.6289], ["O", 0.2291, 0.5261, 0.1284], ["Ta", 0.0104, 0.4012, 0.8022], ["O", 0.2692, 0.2061, 0.2736], ["O", 0.3449, 0.4046, 0.8181], ["O", 0.2558, 0.607, 0.7732], ["O", 0.8893, 0.9898, 0.1586], ["O", 0.2651, 0.6863, 0.9833], ["Ta", 0.2908, 0.1981, 0.1025], ["Ta", 0.5729, 0.8258, 0.3485], ["Ta", 0.894, 0.9105, 0.0157], ["O", 0.4943, 0.2524, 0.7421], ["O", 0.1833, 0.1543, 0.4639], ["Ta", 0.262, 0.5364, 0.3248], ["O", 0.7975, 0.0883, 0.4213], ["O", 0.4714, 0.5455, 0.0937], ["Ta", 0.1889, 0.2392, 0.6035], ["O", 0.3907, 0.4396, 0.3355], ["Ta", 0.1548, 0.984, 0.9401], ["O", 0.4276, 0.1266, 0.1652], ["O", 0.3052, 0.1526, 0.6796], ["Ta", 0.1256, 0.2436, 0.322], ["O", 0.578, 0.6638, 0.3168], ["O", 0.1263, 0.4336, 0.9346], ["Ta", 0.0833, 0.4323, 0.1021], ["O", 0.2322, 0.5822, 0.4852], ["O", 0.0561, 0.7478, 0.6195], ["O", 0.2608, 0.8837, 0.8763], ["O", 0.6205, 0.4318, 0.2719], ["O", 0.5052, 0.9182, 0.2298], ["O", 0.9066, 0.4205, 0.6582], ["Zr", 0.323, 0.5081, 0.9657], ["O", 0.1393, 0.4154, 0.2801], ["O", 0.8303, 0.6859, 0.6747], ["O", 0.6779, 0.7288, 0.9002], ["Ta", 0.4534, 0.2721, 0.8985], ["Zr", 0.0982, 0.7155, 0.4514], ["Ta", 0.4682, 0.1143, 0.6574], ["O", 0.5621, 0.1725, 0.9908], ["O", 0.2153, 0.0504, 0.0749], ["O", 0.9846, 0.0239, 0.9387], ["O", 0.9021, 0.7892, 0.8596], ["O", 0.547, 0.4032, 0.9385]]}, "run_times": ["r²SCAN and HSE06 on the channel's crystal in our DFT code (8 atoms): 15 s on 16 vCPUs (AMD EPYC).", "melt, quench and vibrations of the glass with PET-MAD, 6 runs (100 atoms): 765 to 1,054 s each on 4 vCPUs (Intel Xeon).", "r²SCAN relaxation of the glass in our DFT code, 6 runs (100 atoms): 142 to 385 s each on 16 vCPUs (AMD EPYC, Intel Xeon).", "levels of the glass in our DFT code, once with HSE06 and twice with dielectric-dependent PBE0, 6 runs (100 atoms): 244 to 753 s each on 16 vCPUs (AMD EPYC, Intel Xeon).", "melt and quench of the insulator on the channel with PET-MAD, 10 runs (214 atoms): 816 to 1,119 s each on 16 vCPUs (AMD EPYC, Intel Xeon).", "r²SCAN relaxation of the stack in our DFT code, 10 runs (214 atoms): 151 to 403 s each on 16 vCPUs (AMD EPYC, Intel Xeon)."]}